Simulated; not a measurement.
{"formula": "K2N2Se", "space_group": "C2/c", "property": "orbital make-up of the electronic states", "method": {"name": "r²SCAN+rVV10, with Löwdin's projections of the states", "program": "our DFT code", "known_error": "In our tests on 61 crystals, our DFT code and VASP agreed within 0.05 eV on a centre and 1 point on a share nine times in ten, but another choice of orbitals often changes a share by 10 to 60% of itself, and typically moves a centre by 0.1 eV, or by 0.3 for an early metal's d and 0.7 for a metal's p."}, "notes": ["Our DFT code projects the states on free atoms' orbitals, made orthogonal by Löwdin's method, and our own script averages over energy, so counts and shares are approximate.", "A shell's centre is the mean energy of the middle 80% of its filled states, over all its element's atoms, and its marks are the means around their 10% and 90% points. Its count includes its share of the bonds, so a formally empty shell has one too.", "What a shell has below the lowest energy that is counted, as in the 2s bands of N, O and F, is left out, so its count can be short.", "Energies are from the valence-band top, and states are counted down to −12 eV, or −17 for K 3p. A shell may have gaps between its marks, so its centre is a mean and needn't be a level. Weight in a distant band can pull a mark far out, and the centre too.", "The shares of the highest filled and the lowest empty state are means over any states that are degenerate with them. Those within 0.3 eV can differ, since a flatter band nearby can outweigh that state.", "The rest of the states lies in shells that aren't named, such as most elements' outer s, or in no orbital, as between the atoms. Most metals' empty p shells aren't projected on, so their neighbours' counts and shares take in part of that weight.", "These states are calculated without spin–orbit coupling, which would split Se 4p.", "The remaining notes are on the crystal's structure and ground state.", "The gap in r²SCAN+rVV10 is typically 20 to 30% too narrow, by our tests."], "structure": {"cell": {"a": 9.508, "b": 5.525, "c": 9.506, "beta": 109.75}, "sites": [["K", "8f", 0.1244, 0.2456, 0.1256], ["N", "8f", 0.2297, 0.3317, 0.5207], ["Se", "4e", 0, 0.748, 0.25]], "relaxed_in": "r²SCAN+rVV10", "starting_structure": "a calculated one from the Alexandria database"}, "values": {"filled_shells": {"K 3p": {"electrons_per_atom": 6.0, "centre_eV": -13.37, "lower_mark_eV": -13.5, "upper_mark_eV": -13.2}, "N 2p": {"electrons_per_atom": 3.1, "centre_eV": -7.57, "lower_mark_eV": -9.3, "upper_mark_eV": -6.1}, "Se 4p": {"electrons_per_atom": 5.3, "centre_eV": -0.25, "lower_mark_eV": -0.4, "upper_mark_eV": -0.1}}, "shares_within_0.3_eV_of_the_valence_band_top_percent": {"Se 4p": 91, "N 2p": 3, "the rest": 6}, "shares_within_0.3_eV_of_the_conduction_band_bottom_percent": {"N 2p": 89, "Se 4p": 2, "the rest": 9}, "shares_of_the_highest_filled_state_percent": {"Se 4p": 97, "the rest": 3}, "shares_of_the_lowest_empty_state_percent": {"N 2p": 88, "the rest": 12}}, "ground_state": {"method": "r²SCAN+rVV10", "program": "our DFT code", "energy_above_hull_meV_per_atom": 0, "magnetic_order": "none"}, "notes_on_the_results": {"notes": ["The highest energy at which K 3p holds most of the states is −13.19 eV, and the next band begins 2.65 eV above that."]}, "run_times": {"this_property": ["Our DFT code, r²SCAN+rVV10 single point with density of states (10 atoms, 6×6×6 k-mesh, 12×12×12 k-mesh for the density of states): 54 s on 16 vCPUs (Intel Xeon)."]}}